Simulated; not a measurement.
{"formula": "PuSi", "space_group": "Pnma", "property": "Bader charges", "method": {"name": "r²SCAN, with Bader's analysis of the density", "program": "our DFT code", "known_error": "In our tests on over 100 crystals, our DFT code's and VASP's mean charges of an element differed by 0.01 e in the median, and by about 0.3 e at most, in perchlorates, where our DFT code's match a calculation with all the electrons."}, "notes": ["A Bader charge is not an oxidation state: in a salt it's usually smaller, and in an alloy it also counts how the atoms share the space.", "Our own script averages the atoms' charges, and gives any maximum of the density on a bond between two like atoms of a non-metal or metalloid to those atoms.", "Electrons between the atoms, as in an electride, count as an atom's unless the density has a maximum there.", "The values leave out spin–orbit coupling.", "The remaining notes are on the crystal's structure and ground state.", "A partly filled 5f shell has several states in r²SCAN, and a calculation can end in one that is up to 0.1 eV per atom above the lowest, with another gap and another ranking of the magnetic orders. In our tests, r²SCAN's volumes for metals with moments on plutonium ran from 6% too small to 10% too large.", "The ground state's moments on plutonium are the spins alone, without the orbital moments that spin–orbit coupling brings. The real moments on plutonium, and their order, may be quite different, and in many such metals they vanish.", "DFT can miss strong correlation in the 5f bands of plutonium, so the real states at the Fermi level may be quite different.", "r²SCAN can give a metal moments that are too large, or that the real one lacks, and can choose the wrong order."], "caution": "The crystal's structure or ground state is in some doubt; see the notes after the results.", "values": {"mean_charges_e": {"Pu": 1.04, "Si": -1.04}, "mean_basin_volumes_Å3": {"Pu": 23.3, "Si": 21.5}}, "structure": {"cell": {"a": 8.057, "b": 3.839, "c": 5.796}, "sites": [["Pu", "4c", 0.1775, 0.25, 0.1059], ["Si", "4c", 0.0316, 0.25, 0.6186]], "relaxed_in": "r²SCAN", "starting_structure": "a measured one from the Crystallography Open Database"}, "ground_state": {"method": "r²SCAN", "program": "our DFT code", "energy_above_hull_meV_per_atom": 0, "magnetic_order": "ferromagnetic"}, "notes_on_the_results": {"notes": ["The remaining notes are on the crystal's structure and ground state.", "Spin–orbit coupling takes the ground state's density of states at the Fermi level from 0.40 to 0.75 per eV per atom. So large a change may come from a sharp peak, and is then unreliable."]}, "run_times": {"this_property": ["Our DFT code, r²SCAN single point with Bader charges (8 atoms, 490 k-points, spin-polarised): 88 s on 16 vCPUs (AMD EPYC)."]}}